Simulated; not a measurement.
{"formula": "C7H8Br2Pd", "space_group": "Pnma", "property": "refractive index and optical absorption", "method": {"name": "r²SCAN+rVV10 by independent particles, moved to HSE06's gap, without excitons, local fields, phonons or spin–orbit coupling", "program": "dft", "known_error": "In our tests on three crystals of molecules or rare-gas atoms the refractive index was 6 to 9% too high, partly because their relaxed cells are denser than the measured ones."}, "notes": ["The onsets rest on HSE06's gap, which is too narrow in such crystals, and leave out excitons, which lower a real edge and so take back much of that error, or reverse it. In our two tests, that gap lay 0.3 and 0.4 eV above the measured edge of absorption.", "Coordinates of k are in the reciprocal axes of the conventional cell.", "The remaining notes are on the crystal's structure and ground state.", "In a crystal of molecules, the gap in r²SCAN+rVV10 was typically 35 to 45% narrower than by G₀W₀ in our tests."], "structure": {"cell": {"a": 12.661, "b": 7.295, "c": 8.892}, "sites": [["Pd", "4c", 0.0672, 0.25, 0.0858], ["C", "4c", 0.1035, 0.25, 0.4873], ["C", "8d", 0.0102, 0.6545, 0.7104], ["C", "8d", 0.0917, 0.0952, 0.3703], ["C", "8d", 0.1758, 0.1547, 0.2559], ["H", "4c", 0.0416, 0.25, 0.5731], ["H", "4c", 0.1812, 0.25, 0.5406], ["H", "8d", 0.0731, 0.5629, 0.7451], ["H", "8d", 0.0965, 0.5466, 0.4062], ["H", "8d", 0.232, 0.0631, 0.2038], ["Br", "4c", 0.1946, 0.25, 0.8789], ["Br", "4c", 0.4128, 0.25, 0.5815]], "relaxed_in": "r²SCAN+rVV10", "starting_structure": "a measured one from the Crystallography Open Database"}, "values": {"refractive_index_at_long_wavelengths": 1.97, "electronic_permittivity": 3.9, "refractive_index_at_589_nm": 2.06, "refractive_index_at_589_nm_by_polarisation": {"along a": 2.08, "along b": 1.89, "along c": 2.21}, "birefringence_at_long_wavelengths": 0.258, "birefringence_at_589_nm": 0.323, "abbe_number": 13, "onset_of_direct_absorption_at_1_per_μm_eV": 3.23, "onset_above_band_gap_eV": 0.11, "onset_of_direct_absorption_at_10_per_μm_eV": 3.49, "direct_absorption_at_589_nm_per_μm": 0, "efficiency_of_an_ideal_solar_cell_0.5_μm_thick_by_direct_absorption_percent": 2.6}, "ground_state": {"method": "r²SCAN+rVV10", "program": "dft", "energy_above_hull_meV_per_atom": 177, "magnetic_order": "none"}, "notes_on_the_results": {"notes": ["Every transition is moved up by 0.97 eV, which makes the least direct gap 3.16 eV, as in HSE06. The band gap in HSE06 is 3.11 eV, and without phonons nothing is absorbed between the two.", "The transition across r²SCAN+rVV10's least direct gap, at the zone-boundary point k = (0, 0.5, 0), is weak: its Kane energy 2|p|²/m is 0.03 eV, as a mean over polarisations (0.00 along a, 0.00 along b and 0.10 along c). Several states lie at each end, and the Kane energy is summed over those at one end. The first transition at that point whose mean Kane energy is 1 eV or more lies 1.20 eV higher.", "Some polarisation reaches 1 per μm at 3.20 eV, and at 3.50 eV all of them do, a spread of 0.30 eV. By axis, it is first reached at 3.20 eV along a, 3.50 eV along b and 3.31 eV along c.", "Up to 10 eV, the mean ε₂, smoothed by 0.1 eV, has 6 peaks, of which the lowest in energy and the most prominent are 2.1 at 3.6 eV, 5.8 at 4.6 eV, 2.0 at 5.8 eV and 3.1 at 9.2 eV.", "Sunlight (AM1.5G) offers 1.3 mA/cm² above the band gap of 3.11 eV, of which a film 500 nm thick on a mirror, with no reflection at its front, absorbs 1.0. With only the radiative loss of a perfect absorber with that gap, a film's efficiency would be 2.6%."]}, "run_times": {"this_property": ["HSE06 single point with band energies (72 atoms, 12 k-points, bands at 8 k-points): 64 s on 32 vCPUs (Intel Xeon).", "r²SCAN+rVV10 single point with independent-particle optics (72 atoms, 24 k-points, 12-point k-mesh for the optics, 344 bands, k·p interpolation between the k-points): 2.1 min on 16 vCPUs (Intel Xeon).", "r²SCAN+rVV10 single point with independent-particle optics (72 atoms, 24 k-points, 1 k-point for the optics, 116 empty bands): 54 s on 16 vCPUs (Intel Xeon).", "Together these used 82 vCPU-minutes."]}}